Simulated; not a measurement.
{"formula": "ScGeMoO6", "space_group": "P4_2nm", "property": "band gap and magnetic moments under pressure", "method": {"name": "r²SCAN+U (U = 2.7 eV on Mo), from cells of slightly less and more volume with the shape and atoms relaxed, at 0 K", "program": "dft", "known_error": "In our tests of r²SCAN on nine mostly stiff crystals without moments, the gap's dE/d ln V was on average 1.0 eV from the measured one and its dE/dP 7 meV per GPa, though a soft crystal's error per GPa can be many times that, and those tests say nothing of a magnet's slopes."}, "notes": ["The remaining notes are on the crystal's structure and ground state.", "The gap in r²SCAN+U may be too narrow, but a U on Mo or W can also open a gap in a crystal that is really a metal.", "r²SCAN+U can choose the wrong magnetic order, or give one to a crystal that really has none.", "A U can give moments to a compound with one d electron that really has none, as it does the metal SrVO₃, and VO₂, whose ions really pair."], "caution": "Some of these results are doubtful; see the notes after them.", "values": {"gap_slope_with_pressure_meV_per_GPa": 2.4, "gap_slope_with_log_volume_eV": -0.57, "least_direct_gap_slope_with_log_volume_eV": -0.52, "log_moment_slope_with_log_volume": 0.46, "hydrostatic_bulk_modulus_GPa": 232}, "structure": {"cell": {"a": 4.59, "c": 9.198}, "sites": [["Sc", "2a", 0, 0, 0], ["Ge", "2a", 0, 0, 0.3373], ["Mo", "2a", 0, 0, 0.6687], ["O", "4c", 0.1839, 0.1839, 0.4988], ["O", "4c", 0.2036, 0.2036, 0.1845], ["O", "4c", 0.2101, 0.2101, 0.8319]], "relaxed_in": "r²SCAN+U (U = 2.7 eV on Mo)", "starting_structure": "a calculated one from the Alexandria database"}, "ground_state": {"method": "r²SCAN+U", "program": "dft", "energy_above_hull_meV_per_atom": 51, "band_gap_eV": 2.06, "magnetic_order": "antiferromagnetic"}, "notes_on_the_results": {"notes": ["With 2% less and more volume (steps of 0.02 in ln V), and the shape and atoms relaxed, in the same magnetic order, the pressure changes by +4.85 and −4.43 GPa, which is a bulk modulus of 232 GPa. Each 1% of volume changes a by 0.37% and c by 0.26%.", "The r²SCAN+U gap changes by +10 meV when squeezed and by −13 meV when stretched, so dE/d ln V is −0.57 eV and dE/dP is 2.4 meV per GPa.", "The least direct gap changes by +10 meV when squeezed and by −11 meV when stretched, so its dE/d ln V is −0.52 eV and its dE/dP is 2.2 meV per GPa.", "The integral of the spin density's size, which is 0.13 μB per atom, changes by −0.90% when squeezed and by +0.95% when stretched, so d ln m/d ln V is 0.46.", "A slope of under 1 eV in the volume is within the method's error, so even its sign is unsure."]}, "run_times": {"this_property": ["r²SCAN+U relaxation in a fixed cell, 5 runs (18 atoms, 192 k-points, spin-polarised): from 22 s (1 step) to 49 s (4 steps) on 16 vCPUs (AMD EPYC), summing to 3.0 min.", "r²SCAN+U single point with band energies, 3 runs (18 atoms, 192 k-points, spin-polarised): from 20 s to 24 s (both of those: bands at 44 k-points) on 16 vCPUs (AMD EPYC), summing to 67 s.", "Together these used 66 vCPU-minutes."]}}